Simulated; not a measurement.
{"formula": "Sc7Pd2Te2", "space_group": "Imm2", "property": "magnetic ground state among collinear orders", "method": {"name": "r²SCAN", "program": "dft", "known_error": "On metals with no moment on V to Ni or in an f shell in our tests, it told rightly whether a magnet has a net moment or is an antiferromagnet in 4 of 7, gave moments to 7 of 18 that have no magnetic order, and made weak magnets' moments several times too large. Its competing phases and elements may have used any of our builds. Put on one zero, their energies agreed within 0.13 meV per atom in nine of ten, but about one magnetic run in fifty ended in another state."}, "notes": ["The moments are spins alone, and a site's is that within a sphere whose radius is about 0.4 of its atom's shortest bond.", "A label such as Sc1 counts that element's sites, in the structure's order.", "The values with spin–orbit coupling rest on a further run, with no atom moved and the spins started along c. All the others leave it out.", "The polarisation is averaged over about 0.1 eV."], "caution": "Some of these results are doubtful; see the notes after them.", "structure": {"cell": {"a": 3.77, "b": 14.527, "c": 9.049}, "sites": [["Sc", "2a", 0, 0, 0], ["Sc", "4d", 0, 0.1293, 0.4123], ["Sc", "4d", 0, 0.3161, 0.6253], ["Sc", "4d", 0, 0.3566, 0.2659], ["Pd", "4d", 0, 0.2366, 0.9347], ["Te", "2a", 0, 0, 0.6622], ["Te", "2b", 0, 0.5, 0.7608]], "relaxed_in": "r²SCAN", "starting_structure": "a calculated one, made by putting other elements into a structure from the Materials Project or the Crystallography Open Database and relaxing it with the learned potential PET-OMat"}, "values": {"magnetic_order": "ferromagnetic", "kind_of_order_is_decided_in_this_method": false, "net_moment_μB_per_formula_unit": 0.69, "magnetisation_T": 0.032, "site_moments_μB": {"Sc1": 0.09, "Sc2": 0.05, "Sc3": 0.05}, "spin_polarisation_at_fermi_level_percent": 3, "with_spin_orbit": {"net_spin_moment_μB_per_formula_unit": 0.07}, "without_it_on_the_same_k_points": {"net_spin_moment_μB_per_formula_unit": 0.09}}, "ground_state": {"method": "r²SCAN", "program": "dft", "energy_above_hull_meV_per_atom": 10}, "notes_on_the_results": {"notes": ["The magnetic order is undecided, since the lowest states are too close to rank with confidence. One of them has no moments, and the values are for another. The pairs that Te bridges at over 140° are Sc–Te–Sc at 5.64 Å (140°). DFT often gives a metal weak moments that the real one lacks, so this one's may not be real.", "This is the lowest state found from 11 collinear starts. With the full k-points, and relaxed only where that promised a gain, the best other state, which has no moments, lies 0.6 meV per magnetic atom higher. The atoms that count as magnetic here are 5/7 of the Sc.", "Its states at the Fermi level have no value with spin–orbit coupling, since the ground state and the further runs with it and without it don't all have the same net moment, which may or may not be the coupling's doing."]}}